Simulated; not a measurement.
{"property": "binding of a point defect to a dislocation", "host": "Si", "host_structure": "diamond-cubic", "dislocation": "90° Shockley partial", "burgers_vector": "1/6⟨112⟩, 2.22 Å long", "line": "⟨110⟩", "glide_plane": "{111}", "form": "glide set, with the double-period reconstruction", "defect": "interstitial V", "series": ["Interstitials at the 90° Shockley partial (double period) in Si, by defect", "Interstitial V at the dislocations of Si, by dislocation", "Interstitial V at the 90° Shockley partial (double period) in diamond-cubic elements, by host"], "definition": "The defect's energy in the perfect crystal less that at its best place found at the core, each over the same cell without it, so that a positive value means attraction. The defect is defined by the atoms added and removed, and may take any shape. The main value has the Fermi level at the middle of each method's own gap, and on each side the charge that HSE06 makes stable there, among those found. The cores' own bands keep their filling.", "cell": "A periodic cell of 576 atoms, 15.4 Å long along the line, has two straight dislocations of opposite sign, joined by a ribbon of intrinsic stacking fault. Each lies 19 Å from the nearest other, and the cell was strained to cancel its mean stress, except along the line. One dislocation takes the defect.", "method": "Plane-wave PAW DFT in our DFT code, at 0 K, with no vibrations or spin–orbit coupling. Every run has a cutoff of 330 eV (the middle of its fade, and below the program's default for many elements) and Gaussian smearing of 0.01 eV. r²SCAN relaxed the structures, at its own lattice. The values in HSE06 and a dielectric-dependent r²SCAN hybrid (8.5% exact exchange, which is 1/ε∞ in r²SCAN) are single points on those. Each supercell's energy follows our DFT code's search for lower electronic states, magnetic ones included. The reference is a perfect supercell of 576 atoms with the same length along the line. Forces are under 0.02 eV/Å, at the k-point (¼, ¼, ¼). Charged cells have Kumagai and Oba's correction, with r²SCAN's static permittivity (a mean of 11.7), and the two cells are aligned by the potential at the atoms farthest from the cores. A charge counts only where our own test finds its carriers bound to the defect, and not spread through the cell or along a core. A carrier that only a hybrid's own relaxation would trap is missed.", "search": "At the core the learned potential PET-OMat made 96 relaxations, from unlike hollows and other places and from random leaps. At each charge of the main search another learned potential relaxed 76 starts. In 184 more in all, the interstitial had changed places with a near atom. DFT relaxed 21 structures: the lowest of those, and at other charges its own lowest, and some for their likeness to the crystal's best. The perfect crystal was searched likewise, with 3 in DFT.", "known_errors": "This kind of calculation missed its small check against measurements. In Si, r²SCAN binds neutral O 44% and neutral B 90% more strongly than measured, and neutral Au 53% more weakly, though measurements average over sites. A weaker check of sites, mostly against images of nitride alloys, passed with 9 of 10: in eight cases in GaN, AlN and diamond (four from one experiment) r²SCAN puts the solute on the observed side of the core, as its size alone would, and in GaN it picks the dislocation that gathers more Al, but not the one that gathers more Mg. Binding energies in other hosts, and the charge levels, are unchecked. In 15 repeats, a cell with 1.8 times the atoms changed r²SCAN's binding by 0.025 eV (3%) on average, and by up to 0.08 eV (20%) for a charged dopant in GaAs. In 5, a longer line changed it by 0.016 eV (1%) on average. In 29 random cases, two searches from different seeds, one twice as wide and neither with exchanges of atoms, gave main values within 0.05 eV in 25. For a vacancy and an interstitial in SiC they differed by 0.6 and 0.7 eV (19 and 66%). In 6 cases the energy at some charge differed by over 0.1 eV, so the other charges and the levels are less sure. On 67 bindings in 14 semiconductors, r²SCAN in VASP differed by 0.024 eV (2%) on average, and at most by 0.18 eV (43%), for Cu in InP. That leaves out five in which VASP ended in another spin state, and those in which it gave no value. In 58 tests of r²SCAN, PBEsol and RPBE on small cells, these settings gave forces within 0.5% of those at 600 eV with the default cores.", "charge": {"at_the_core": 1, "in_the_perfect_crystal": 1}, "binding_energy_eV": {"r²SCAN": 0.38, "HSE06": 0.43, "dielectric-dependent r²SCAN hybrid": 0.41}, "agreement": "All find attraction. They span 0.05 eV, or 12% of their mean size.", "by_charge": {"+3": {"r²SCAN at the core": "leaves holes in a band", "r²SCAN in the perfect crystal": "not calculated"}, "+2": {"r²SCAN at the core": "10 Si at 2.53–3.03 Å, 3.0 μB", "r²SCAN in the perfect crystal": "10 Si at 2.47–2.76 Å, 3.0 μB", "binding_eV": {"r²SCAN": 0.22, "HSE06": 0.26}}, "+1": {"r²SCAN at the core": "10 Si at 2.55–2.95 Å, 4.0 μB", "r²SCAN in the perfect crystal": "10 Si at 2.47–2.75 Å, 4.0 μB", "binding_eV": {"r²SCAN": 0.38, "HSE06": 0.43}}, "0": {"r²SCAN at the core": "10 Si at 2.58–3.00 Å, 5.0 μB", "r²SCAN in the perfect crystal": "10 Si at 2.48–2.73 Å, 5.0 μB", "binding_eV": {"r²SCAN": 0.4, "HSE06": 0.44}}, "−1": {"r²SCAN at the core": "leaves electrons in a band", "r²SCAN in the perfect crystal": "not calculated"}}, "charge_levels": {"about": "Transitions between the charges that count, in eV above the perfect crystal's valence edge, so with no shallow, hydrogen-like ones. HSE06 has only the charges that r²SCAN makes stable in or near its gap, at the core or in the crystal. The core's are given only within the window in which the clean core stays neutral, as judged by the clean array's bands and by opening a bond to trap two carriers.", "r²SCAN": {"crystal's_gap": 0.77, "in_the_perfect_crystal": {"+2/+1": 0.21, "+1/0": 0.57}, "window": [0.07, 0.59], "at_the_core": {"+1/0": 0.55}, "binding_eV_with_the_Fermi_level_at_the_window's_ends": [0.24, 0.4]}, "HSE06": {"crystal's_gap": 1.15, "in_the_perfect_crystal": {"+2/+1": 0.44, "+1/0": 1.0}, "window": [0.09, 0.97], "at_the_core": {"+2/+1": 0.27}, "binding_eV_with_the_Fermi_level_at_the_window's_ends": [0.26, 0.43]}}, "by_place": {"about": "r²SCAN's binding at each unlike place that it relaxed, with the charge +1 there and in the perfect crystal.", "columns": ["x from the core's middle (Å)", "y", "the clean site's volume (% over the crystal's)", "nearest atoms", "binding (eV)"], "rows": [[-1.3, 1.1, 3.1, "10 Si at 2.55–2.95 Å", 0.38], [-1.8, -1.1, 0.2, "9 Si at 2.44–2.96 Å", 0.15], [2.2, -4.4, -3.6, "10 Si at 2.43–2.83 Å", 0.08], [0.0, 5.1, 4.3, "10 Si at 2.49–2.83 Å", 0.03], [-2.5, 2.1, 2.5, "10 Si at 2.44–2.88 Å", 0.02]]}, "structures_in_r²SCAN": {"about": "Of the main states. Atoms are given in Å from the guest, with z along the line, and at the core y normal to {111}. The crystal's nearest neighbours are 2.36 Å apart. An interstitial's clean site is the six nearest atoms of the clean cell. A Löwdin charge depends on its basis, and suits only a comparison of the two places.", "clean_core": {"period_ang": 7.7, "in_7.70_ang_of_line": {"rings_of_3_4_5_or_7_atoms": {"5": 4, "7": 8}, "atoms_without_their_four_usual_neighbours": {}}, "shortest_and_longest_bonds_ang": {"Si–Si": [2.31, 2.46]}, "least_and_greatest_bond_angle_deg": [94, 134]}, "at_the_core": {"ang_from_the_core's_middle": 1.7, "side": "away from the extra half-plane (stretched)", "clean_site's_Voronoi_volume_percent_over_the_crystal's": 3.1, "electron's_potential_energy_at_the_clean_site_over_the_far_atoms'_eV": -0.17, "nearest_atoms": "10 Si at 2.55–2.95 Å", "host_atoms_that_moved_over_0.3_bonds": 0, "Lowdin_charge_e": 0.68, "moment_added_to_the_cell_muB": 4.0, "guest's_Hirshfeld_moment_muB": 2.71, "charge_correction_eV": 0.06, "atoms": ["V 0.00 0.00 0.00", "Si 0.16 2.54 0.16", "Si -2.51 -0.65 -0.03", "Si 2.07 -0.62 -1.49", "Si 0.68 -0.68 2.47", "Si 1.98 -1.65 0.78", "Si -2.19 1.74 0.08", "Si 1.41 1.70 -1.74", "Si -1.57 -1.42 2.00", "Si -1.41 -1.54 -2.05", "Si 1.23 1.65 2.12", "Si 0.78 -1.61 -3.14", "Si 1.42 -3.87 0.25"]}, "in_the_perfect_crystal": {"nearest_atoms": "10 Si at 2.47–2.75 Å", "host_atoms_that_moved_over_0.3_bonds": 0, "Lowdin_charge_e": 0.61, "moment_added_to_the_cell_muB": 4.0, "guest's_Hirshfeld_moment_muB": 2.41, "charge_correction_eV": 0.07, "atoms": ["V 0.00 0.00 0.00", "Si -1.17 0.83 2.02", "Si -1.17 0.83 -2.02", "Si 0.00 -2.47 0.00", "Si 2.33 0.82 0.00", "Si 1.12 1.58 1.94", "Si -1.12 -1.58 -1.94", "Si -1.12 -1.58 1.94", "Si 1.12 1.58 -1.94", "Si 2.25 -1.59 0.00", "Si -2.25 1.59 0.00"]}}, "run_times": ["r²SCAN relaxation of the host alone in the dipole's cell, with a search for lower electronic states, in our DFT code (576 atoms): 339 s on 32 vCPUs (AMD EPYC).", "a search of a defect's sites and shapes, with the learned potential PET-OMat, 2 runs (576 atoms): 184 to 285 s each on 16 vCPUs (AMD EPYC).", "r²SCAN relaxation of the defect in the dipole's cell, with a search for lower electronic states, in our DFT code, 21 runs (577 atoms): 47 to 191 s each on one H100.", "relaxations with a learned potential, and not DFT, 16 runs (577 atoms): 2 to 26 s each on one shared H100.", "HSE06 single point of the defect in the dipole's cell, with a search for lower electronic states, in our DFT code, 4 runs (577 atoms): 63 to 177 s each on one H100.", "HSE06 single point of the host alone in the dipole's cell, with a search for lower electronic states, in our DFT code (576 atoms): 44 s on one H200.", "r²SCAN relaxation of carriers that the clean core traps, in the dipole's cell, with a search for lower electronic states, in our DFT code, 2 runs (576 atoms): 328 to 339 s each on 32 vCPUs (AMD EPYC).", "dielectric-dependent r²SCAN hybrid single point of the defect in the dipole's cell, with a search for lower electronic states, in our DFT code (577 atoms): 206 s on one H100.", "dielectric-dependent r²SCAN hybrid single point of the host alone in the dipole's cell, with a search for lower electronic states, in our DFT code (576 atoms): 54 s on one H200.", "r²SCAN relaxation of the host alone in the perfect supercell, with a search for lower electronic states, in our DFT code (576 atoms): 321 s on 32 vCPUs (AMD EPYC).", "r²SCAN relaxation of the defect in the perfect supercell, with a search for lower electronic states, in our DFT code, 3 runs (577 atoms): 47 to 80 s each on one H100.", "HSE06 single point of the defect in the perfect supercell, with a search for lower electronic states, in our DFT code, 3 runs (577 atoms): 63 to 423 s each on one H100.", "HSE06 single point of the host alone in the perfect supercell, with a search for lower electronic states, in our DFT code (576 atoms): 47 s on one H100.", "dielectric-dependent r²SCAN hybrid single point of the defect in the perfect supercell, with a search for lower electronic states, in our DFT code (577 atoms): 531 s on one H100.", "dielectric-dependent r²SCAN hybrid single point of the host alone in the perfect supercell, with a search for lower electronic states, in our DFT code (576 atoms): 56 s on one H200."]}